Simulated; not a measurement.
{"material": "amorphous B₆₈N₃₂ at 3.021 g/cm³", "family": "covalent amorphous films", "design": {"base": "B", "second": "N", "second_percent": 32, "third": null, "third_percent": 0, "fourth": null, "fourth_percent": 0, "packing": 96}, "nominal_atomic_percent": {"B": 68.0, "N": 32.0}, "method": "Learned potentials (NEPs) cooled 6 melts of about 100 atoms (starting temperature 4500 to 4800 K) at 9.9 to 42 K/ps, at the design's density. Of several coolings of each, the amorphous one of lowest energy was annealed by the learned potential PET-MAD. The amorphous ones were 4 from NEP89. r²SCAN+rVV10 then relaxed each glass's atoms at 0 K. Springs hindered gas molecules from forming while it was hot, and where there is Si they also hinder any O from bonding to C or H. The density is an input. So fast a quench leaves far more dangling bonds than a real film has, and the composition may really crystallise or unmix. VASP then calculated the cells in r²SCAN+rVV10 at one k-point, without spin. A cell counts as relaxed if no force is over 0.15 eV/Å. A learned potential proposes how the ions follow a strain or a field, and directions in which it slides are pinned. That can leave one cell's modulus a fifth too high. The moduli are Voigt's averages, an upper bound. Neighbours are counted within 0.4 Å of the sum of their covalent radii but not across four-membered rings, and their means are over the atoms other than hydrogen. The mean bond length averages each kind of bond's median, and leaves out bonds to hydrogen. The formation energy is from the elements' crystals and molecules, whose runs had their own cutoff and k-meshes, with no correction. The electrons' responses are plain r²SCAN's. The spectrum is of independent electrons on a finer mesh, with the empty bands raised by HSE06's shift. The index is at 633 nm, from ε∞ in a finite field, with that spectrum's dispersion. A defect's absorption can pull a cell's index below √ε∞.", "check_against_measurements": {"summary": "Against measurements on deposited films, at their measured densities, this method's mean error, and its root-mean-square error in a change, were: Young's modulus 15% high and 31% (9 cases, and 4 with no value); index 31% high and 76% (10 cases, and 7 with no value); dielectric constant κ 4% low and 23% (13 cases, and 1 with no value). Over amorphous materials of all sorts, they were 1% high and 2% for 50 bond lengths, and 1% high and 13% for 53 coordination numbers. The index did no better than predicting no change. No formation energy or thermal conductivity was compared.", "properties": {"Young's modulus": {"bar": "missed, with an error in a change of 31%, against a bar of 22% and 143% for predicting no change", "least_change_taken_as_resolved": "37%"}, "dielectric constant κ": {"bar": "missed, with an error in a change of 23%, against a bar of 15% and 40% for predicting no change", "least_change_taken_as_resolved": "27%"}, "mean bond length": {"bar": "missed, with an error in a change of 2.7% among films, against a bar of 2% and 22% for predicting no change", "least_change_taken_as_resolved": "4%"}, "mean coordination number": {"bar": "missed, with an error in a change of 13% (15% among films), against a bar of 10% and 69% for predicting no change", "least_change_taken_as_resolved": "17%"}}, "failed": {"refractive index": "an error in a change of 76%, against a bar of 3.5% and 18% for predicting no change"}}, "density_g_per_cm3": {"mean": 3.021, "standard_error": 0.0, "cells": 4}, "youngs_modulus_gpa": {"mean": 559.355, "standard_error": 26.919, "cells": 3}, "mean_coordination": {"mean": 4.495, "standard_error": 0.029, "cells": 4}, "mean_bond_length_angstrom": {"mean": 1.643, "standard_error": 0.002, "cells": 4}, "formation_energy_ev_per_atom": {"mean": -0.433, "standard_error": 0.028, "cells": 4}, "pressure_gpa": {"mean": 10.431, "standard_error": 1.612, "cells": 4}, "reuss_lower_bound_on_youngs_modulus_gpa": 543.67, "neighbours": {"B": {"B": {"number": 2.912, "median_distance_angstrom": 1.763}, "N": {"number": 1.849, "median_distance_angstrom": 1.549}}, "N": {"B": {"number": 3.93, "median_distance_angstrom": 1.549}}}, "notes_on_the_results": {"remarks": ["2 of the 6 melts ended with crystallites or stacked layers, and are left out.", "Cell 1 gave no response to a field. Its ε∞ was very uneven or far too large, as a level in the gap can make it, and is left out.", "Cell 3 gave no response to a field. Its ε∞ was very uneven or far too large, as a level in the gap can make it, and is left out.", "Cell 4 gave no response to a field. The electrons didn't reach self-consistency.", "Cell 6 gave no elastic constants. The learned potential, which proposes the ions' moves, kept sliding into other minima.", "HSE06's highest filled and lowest empty levels at Γ, which may be a defect's, lie 0.67, 1.54, 0.95 eV apart in the cells. It puts the six levels on each side of the gap 0.63 eV further apart, on average, than r²SCAN does."]}, "run_times": ["melt and quenches on learned NEPs in LAMMPS, and an anneal on PET-MAD-S 1.6, 6 runs (100 atoms): 4,889 to 7,461 s each on 4 vCPUs (AMD EPYC).", "r²SCAN+rVV10 relaxation in VASP, 4 runs (100 atoms): 348 to 766 s each on 16 vCPUs (AMD EPYC, Intel Xeon).", "r²SCAN response to a field in VASP, 2 runs (100 atoms): 592 to 1,301 s each on 16 vCPUs (AMD EPYC, Intel Xeon).", "r²SCAN+rVV10 force constants in VASP, 2 runs (100 atoms): 586 to 637 s each on 16 vCPUs (AMD EPYC).", "r²SCAN+rVV10 elastic constants in VASP, 3 runs (100 atoms): 423 to 1,035 s each on 16 vCPUs (AMD EPYC, Intel Xeon).", "HSE06 levels in VASP, 3 runs (100 atoms): 49 to 71 s each on 16 vCPUs (AMD EPYC).", "r²SCAN optical spectrum in VASP, 3 runs (100 atoms): 169 to 326 s each on 16 vCPUs (AMD EPYC, Intel Xeon).", "r²SCAN response to a field in VASP, with no result: 3,509 s on 16 vCPUs (AMD EPYC).", "r²SCAN+rVV10 elastic constants in VASP, with no result: 351 s on 16 vCPUs (AMD EPYC)."]}